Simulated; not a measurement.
{"series": "Films of NbRu3 (space group Pm-3m) with diffuse faces", "what_changes": "the face and the current's direction", "about": "These values are gathered from the members' own records, and the series may have further members that aren't given here. A pair of members is compared in the methods that have both. The methods disagree on it if two put it in opposite orders, each by more than any stated margin, and it's otherwise too close to tell if one is within that margin. Signs are counted likewise. A percentage is null where the mean size is within the margin. Agreement between methods doesn't show that they're right.", "quantities": [{"quantity": "the resistivity at 10 nm and 295 K, in µΩ cm", "methods_and_checks": ["Plane-wave PAW DFT, on perfect crystals, each at its functional's own 0 K lattice. Each film or square line is a flawless single crystal at 295 K, with the bulk's bands, and with walls that are assumed to scatter every electron diffusely. Grain boundaries, liners, surface states and confinement are left out, so the narrowest widths only show that model's limit. It's solved in the relaxation-time approximation, in which each state takes the transport time of the nearest patch of the Fermi surface in the bulk's full Boltzmann solution for scattering by phonons. A mean is over 192 evenly spread orientations, as for long grains in series. This model passed its lab check on elemental metals' films. With diffuse faces the main method differed from 16 measured rises in resistivity of thin single-crystal films, of 6 elemental metals and nearly all from one laboratory, by 39% on average (12 too low), where our limit for passing is 50%, and gave about half of the one magnet's. It differed from 12 less certain values by a factor of 1.5 on average. An earlier study of this model missed a stricter limit on more films. Lines are unchecked. No compound has a firm check. The indices count a conventional cell whose a, b and c are 3.87, 3.87 and 3.87 Å."], "members": [{"member": "(001), with the current along [100]", "r²SCAN": 15.6, "PBEsol": 14.6, "RPBE": 16.7, "r²SCAN with spin–orbit coupling": 16.0}, {"member": "(001), with the current at right angles to [100]", "r²SCAN": 15.6, "PBEsol": 14.6, "RPBE": 16.7, "r²SCAN with spin–orbit coupling": 16.0}, {"member": "(110), with the current along [001]", "r²SCAN": 15.4, "PBEsol": 14.5, "RPBE": 16.6, "r²SCAN with spin–orbit coupling": 15.9}, {"member": "(110), with the current at right angles to [001]", "r²SCAN": 15.2, "PBEsol": 14.3, "RPBE": 16.3, "r²SCAN with spin–orbit coupling": 15.7}, {"member": "(111), with the current along [10-1]", "r²SCAN": 15.4, "PBEsol": 14.5, "RPBE": 16.6, "r²SCAN with spin–orbit coupling": 15.9}, {"member": "(111), with the current at right angles to [10-1]", "r²SCAN": 15.4, "PBEsol": 14.5, "RPBE": 16.6, "r²SCAN with spin–orbit coupling": 15.9}], "agreement": {"margin": 0.2, "all methods": {"on_each_member's_sign": {"agree": 6, "disagree": 0}, "on_each_pair's_order": {"agree": 2, "disagree": 0, "too_close_to_tell": 13}}, "PBEsol against r²SCAN": {"on_each_member's_sign": {"agree": 6, "disagree": 0}, "on_each_pair's_order": {"agree": 2, "disagree": 0, "too_close_to_tell": 13}, "mean_difference": -0.933, "mean_absolute_difference_as_percent_of_the_mean_size": 6.0, "mean_absolute_difference_in_changes_between_members_as_percent_of_their_mean_size": null}, "RPBE against r²SCAN": {"on_each_member's_sign": {"agree": 6, "disagree": 0}, "on_each_pair's_order": {"agree": 2, "disagree": 0, "too_close_to_tell": 13}, "mean_difference": 1.15, "mean_absolute_difference_as_percent_of_the_mean_size": 7.5, "mean_absolute_difference_in_changes_between_members_as_percent_of_their_mean_size": null}, "r²SCAN with spin–orbit coupling against r²SCAN": {"on_each_member's_sign": {"agree": 6, "disagree": 0}, "on_each_pair's_order": {"agree": 2, "disagree": 0, "too_close_to_tell": 13}, "mean_difference": 0.467, "mean_absolute_difference_as_percent_of_the_mean_size": 3.0, "mean_absolute_difference_in_changes_between_members_as_percent_of_their_mean_size": null}}}]}